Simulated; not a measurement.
{"material": "amorphous Zr₀.₆La₀.₄O₁.₈ on Si₃Ge", "family": "amorphous insulators on silicon, germanium and other cubic channels", "design": {"channel": "Si3Ge", "host": "Zr", "guest": "La", "share": 0.4, "nitrogen": 0}, "what": "one cell of amorphous Zr₀.₆La₀.₄O₁.₈", "formula": "La14Zr21O63", "method": "Quenched from the melt with the learned potential PET-MAD, which also gave the vibrations, and relaxed with its cell in r²SCAN (our DFT code). The gap with vibrations is from one snapshot, so its difference from the gap at rest is noisy. A gap is at Γ. It passes over one filled level for every 20 anions, and up to as many empty ones that are spread over fewer than ten atoms. The optical permittivity is from r²SCAN in VASP.", "check_against_measurements": {"summary": "This method failed its check, against internal photoemission from one group on 12 channels and photoemission from seven groups on silicon. Between channels, a change in the insulator's conduction edge over the channel's valence edge was 0.68 eV off (root mean square), where 0.5 was allowed and predicting no change gives 0.70. A change of insulator was 0.69 eV off for electrons, against 0.64, and 0.87 for holes, against 0.92. Without silica, both were about twice as far off as predicting no change. Against internal photoemission, the conduction edges of insulators other than silica lay 0.5 eV too low on silicon, on average, and 0.5 eV too high on germanium. Barriers for holes were 0.7 eV too high on average, and Al₂O₃'s and HfO₂'s on silicon 0.9 to 2.3 eV too high. Nine of the alloy channels weren't compared, SiGe among them. The channel's gap, which the barrier for electrons subtracts, is unchecked, as are the density, the permittivity and the bonds.", "properties": {}}, "caveats": ["By our own rule, a cell is partly crystallised if its cations' strongest Bragg peak is over half a perfect crystal's. Glassy ones have 0.15 to 0.4 of it, and some lie between.", "The hybrid's gaps of these glasses can miss those of real films by about 2 eV either way. Silica's is 9.9 eV against a measured 8.9 (Afanas'ev and Stesmans, 2000)."], "quench_ps": 13.8, "partly_crystallised": false, "density_g_cm3": 5.628, "optical_permittivity_zz": 4.302, "gap_ev": {"r2scan": 4.243, "hse06": 5.316, "dielectric_dependent_pbe0": 5.914, "dielectric_dependent_pbe0_with_vibrations": 5.907}, "cations": {"La": {"anions_around": 7.286, "median_bond_angstrom": 2.514}, "Zr": {"anions_around": 6.048, "median_bond_angstrom": 2.105}}, "largest_force_left_ev_angstrom": 0.058, "structure_from_learned_potential": {"lattice_angstrom": [[11.303, 0.0, 0.0], [0.0, 11.303, 0.0], [0.0, 0.0, 11.303]], "sites_fractional": [["La", 0.3181, 0.8298, 0.3038], ["La", 0.9509, 0.8504, 0.4739], ["La", 0.649, 0.3603, 0.9546], ["Zr", 0.9078, 0.5199, 0.5669], ["Zr", 0.0561, 0.6301, 0.2706], ["O", 0.7696, 0.1447, 0.5803], ["O", 0.2918, 0.1851, 0.5825], ["La", 0.9596, 0.9489, 0.1526], ["O", 0.2377, 0.392, 0.7735], ["O", 0.9818, 0.4727, 0.9455], ["O", 0.0367, 0.0384, 0.5193], ["O", 0.6285, 0.5502, 0.8191], ["O", 0.4022, 0.3873, 0.1886], ["La", 0.1881, 0.0142, 0.6787], ["O", 0.6596, 0.0748, 0.8246], ["O", 0.3134, 0.4988, 0.9831], ["O", 0.2177, 0.5557, 0.3272], ["O", 0.0513, 0.2243, 0.6897], ["Zr", 0.2864, 0.522, 0.1579], ["O", 0.55, 0.7674, 0.3414], ["Zr", 0.4621, 0.1269, 0.1785], ["O", 0.7901, 0.4946, 0.4212], ["La", 0.2692, 0.3007, 0.957], ["O", 0.0614, 0.8027, 0.6502], ["Zr", 0.7511, 0.4541, 0.2443], ["O", 0.4835, 0.3035, 0.8335], ["Zr", 0.9868, 0.3392, 0.0917], ["Zr", 0.1928, 0.331, 0.6135], ["O", 0.4878, 0.0557, 0.6706], ["O", 0.4458, 0.9609, 0.9265], ["O", 0.5678, 0.6908, 0.5997], ["O", 0.2927, 0.1191, 0.8441], ["O", 0.3959, 0.6652, 0.1804], ["O", 0.7916, 0.3167, 0.1243], ["O", 0.8576, 0.3524, 0.6073], ["Zr", 0.4168, 0.7825, 0.8658], ["Zr", 0.6835, 0.0141, 0.6603], ["O", 0.1243, 0.7775, 0.3669], ["O", 0.5451, 0.1686, 0.0248], ["O", 0.1317, 0.6136, 0.109], ["Zr", 0.6849, 0.7016, 0.7548], ["O", 0.803, 0.6424, 0.6319], ["O", 0.5471, 0.7403, 0.9871], ["O", 0.3617, 0.7265, 0.4874], ["Zr", 0.6716, 0.9035, 0.3324], ["La", 0.243, 0.9798, 0.004], ["Zr", 0.9571, 0.8462, 0.7888], ["Zr", 0.4348, 0.1119, 0.5021], ["O", 0.312, 0.4488, 0.5447], ["O", 0.8425, 0.9872, 0.3229], ["La", 0.1745, 0.6009, 0.8799], ["O", 0.3322, 0.8675, 0.7131], ["O", 0.6531, 0.3151, 0.3133], ["O", 0.0867, 0.2948, 0.4641], ["O", 0.5476, 0.2469, 0.5214], ["O", 0.3574, 0.6392, 0.7663], ["Zr", 0.5709, 0.6829, 0.161], ["Zr", 0.9687, 0.3463, 0.8077], ["O", 0.7969, 0.0543, 0.0898], ["O", 0.1515, 0.3595, 0.1499], ["O", 0.4265, 0.9587, 0.1749], ["O", 0.9779, 0.1823, 0.1907], ["O", 0.7671, 0.7714, 0.4207], ["O", 0.9271, 0.4958, 0.2008], ["La", 0.1699, 0.1845, 0.278], ["Zr", 0.4534, 0.8424, 0.5874], ["Zr", 0.6534, 0.6351, 0.4558], ["O", 0.6234, 0.0745, 0.2708], ["O", 0.692, 0.5472, 0.0963], ["O", 0.1534, 0.9843, 0.2], ["O", 0.6002, 0.5521, 0.3007], ["O", 0.5897, 0.9571, 0.5009], ["O", 0.0137, 0.7249, 0.9002], ["O", 0.5736, 0.845, 0.7522], ["O", 0.2696, 0.7828, 0.9555], ["O", 0.5974, 0.4663, 0.5329], ["O", 0.0444, 0.4834, 0.6804], ["Zr", 0.7093, 0.3145, 0.4961], ["La", 0.4594, 0.4751, 0.7078], ["La", 0.8815, 0.6401, 0.0261], ["Zr", 0.9537, 0.1922, 0.533], ["O", 0.8493, 0.2432, 0.3886], ["O", 0.3861, 0.1842, 0.3407], ["O", 0.3463, 0.957, 0.4798], ["O", 0.7904, 0.7856, 0.8809], ["O", 0.0507, 0.2572, 0.9434], ["O", 0.0604, 0.9708, 0.8498], ["La", 0.4502, 0.3996, 0.3795], ["La", 0.6519, 0.9386, 0.9902], ["O", 0.0045, 0.6072, 0.4524], ["La", 0.1992, 0.6367, 0.5373], ["O", 0.8059, 0.3232, 0.849], ["Zr", 0.7817, 0.1632, 0.2347], ["Zr", 0.4762, 0.1204, 0.8381], ["O", 0.6886, 0.8234, 0.1662], ["O", 0.8214, 0.9004, 0.6665], ["O", 0.2979, 0.1563, 0.1081], ["O", 0.9422, 0.7493, 0.1928]]}, "structure_after_r2scan": {"lattice_angstrom": [[11.347, 0.002, -0.042], [0.002, 11.3, -0.217], [-0.042, -0.217, 11.205]], "sites_fractional": [["La", 0.3278, 0.8247, 0.3033], ["La", 0.9594, 0.8518, 0.4636], ["La", 0.6473, 0.3512, 0.9544], ["Zr", 0.9107, 0.5312, 0.5734], ["Zr", 0.0649, 0.6257, 0.2783], ["O", 0.7653, 0.1579, 0.5803], ["O", 0.2738, 0.1833, 0.5876], ["La", 0.9601, 0.95, 0.1396], ["O", 0.2431, 0.3854, 0.7732], ["O", 0.96, 0.4707, 0.9465], ["O", 0.0356, 0.042, 0.5127], ["O", 0.6234, 0.5362, 0.812], ["O", 0.3993, 0.387, 0.179], ["La", 0.1701, 0.0162, 0.6901], ["O", 0.6545, 0.0753, 0.8288], ["O", 0.3136, 0.4975, 0.9759], ["O", 0.2316, 0.5596, 0.3254], ["O", 0.0415, 0.2251, 0.6872], ["Zr", 0.2909, 0.525, 0.1519], ["O", 0.5571, 0.7691, 0.3286], ["Zr", 0.4604, 0.1269, 0.183], ["O", 0.7865, 0.5044, 0.4275], ["La", 0.2682, 0.2954, 0.9592], ["O", 0.0662, 0.8071, 0.6501], ["Zr", 0.7503, 0.452, 0.247], ["O", 0.4768, 0.2929, 0.8381], ["Zr", 0.9834, 0.3388, 0.0908], ["Zr", 0.1795, 0.3409, 0.6126], ["O", 0.4926, 0.0536, 0.6631], ["O", 0.4411, 0.9555, 0.9254], ["O", 0.5868, 0.7009, 0.6013], ["O", 0.2882, 0.1102, 0.8469], ["O", 0.401, 0.6662, 0.1695], ["O", 0.7885, 0.3133, 0.1261], ["O", 0.853, 0.3662, 0.6119], ["Zr", 0.4111, 0.7786, 0.8547], ["Zr", 0.6948, 0.0224, 0.6604], ["O", 0.1402, 0.775, 0.3804], ["O", 0.5403, 0.1648, 0.0289], ["O", 0.13, 0.6074, 0.1093], ["Zr", 0.6793, 0.6942, 0.767], ["O", 0.8317, 0.6545, 0.674], ["O", 0.5474, 0.73, 0.9716], ["O", 0.3831, 0.7267, 0.4845], ["Zr", 0.6816, 0.9021, 0.3313], ["La", 0.2464, 0.9739, 0.0105], ["Zr", 0.9517, 0.8356, 0.788], ["Zr", 0.4202, 0.129, 0.5114], ["O", 0.3034, 0.4465, 0.543], ["O", 0.8454, 0.9907, 0.3195], ["La", 0.1689, 0.5934, 0.878], ["O", 0.3324, 0.8669, 0.7015], ["O", 0.6458, 0.3172, 0.3154], ["O", 0.0771, 0.2937, 0.4598], ["O", 0.5385, 0.2608, 0.536], ["O", 0.3479, 0.6338, 0.7526], ["Zr", 0.5765, 0.6786, 0.1483], ["Zr", 0.9538, 0.3446, 0.8057], ["O", 0.7946, 0.052, 0.0864], ["O", 0.1469, 0.3594, 0.1498], ["O", 0.4194, 0.9597, 0.1706], ["O", 0.9742, 0.183, 0.1871], ["O", 0.7737, 0.7644, 0.4171], ["O", 0.9258, 0.4975, 0.2068], ["La", 0.1652, 0.1865, 0.2783], ["Zr", 0.4692, 0.8531, 0.5869], ["Zr", 0.6475, 0.6414, 0.4462], ["O", 0.6237, 0.0682, 0.2689], ["O", 0.697, 0.5415, 0.0918], ["O", 0.1473, 0.9863, 0.2019], ["O", 0.5969, 0.5501, 0.2901], ["O", 0.6201, 0.9426, 0.506], ["O", 0.0102, 0.7198, 0.9044], ["O", 0.5733, 0.8454, 0.7607], ["O", 0.2682, 0.7765, 0.9492], ["O", 0.589, 0.4766, 0.5261], ["O", 0.0499, 0.4806, 0.6812], ["Zr", 0.702, 0.3241, 0.499], ["La", 0.4511, 0.458, 0.7098], ["La", 0.8834, 0.6459, 0.0393], ["Zr", 0.9468, 0.1928, 0.5285], ["O", 0.8421, 0.2515, 0.388], ["O", 0.3842, 0.1948, 0.3446], ["O", 0.3774, 0.9613, 0.4639], ["O", 0.7884, 0.7903, 0.888], ["O", 0.0481, 0.2628, 0.9377], ["O", 0.0521, 0.9626, 0.8601], ["La", 0.4437, 0.4081, 0.3763], ["La", 0.6489, 0.9355, 0.9872], ["O", 0.0146, 0.6056, 0.4588], ["La", 0.2152, 0.6559, 0.55], ["O", 0.7984, 0.2994, 0.8459], ["Zr", 0.7794, 0.1613, 0.2341], ["Zr", 0.4733, 0.1111, 0.8383], ["O", 0.6997, 0.8129, 0.1567], ["O", 0.836, 0.9197, 0.6688], ["O", 0.2964, 0.1556, 0.1114], ["O", 0.9577, 0.7555, 0.2135]]}, "run_times": ["r²SCAN and HSE06 on the channel's crystal in our DFT code (8 atoms): 120 s on 16 vCPUs (Intel Xeon).", "melt, quench and vibrations of the glass with PET-MAD, 6 runs (98 atoms): 708 to 824 s each on 4 vCPUs (Intel Xeon).", "r²SCAN relaxation of the glass in our DFT code, 6 runs (98 atoms): 171 to 575 s each on 16 vCPUs (AMD EPYC, Intel Xeon).", "levels of the glass in our DFT code, once with HSE06 and twice with dielectric-dependent PBE0, 6 runs (98 atoms): 228 to 655 s each on 16 vCPUs (AMD EPYC, Intel Xeon).", "melt and quench of the insulator on the channel with PET-MAD, 10 runs (216 atoms): 676 to 1,160 s each on 16 vCPUs (AMD EPYC, Intel Xeon).", "r²SCAN relaxation of the stack in our DFT code, 10 runs (216 atoms): 149 to 598 s each on 16 vCPUs (AMD EPYC, Intel Xeon)."]}